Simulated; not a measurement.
{"formula": "Ca2ZnSi2O7", "space_group": "P-42_1m", "property": "formation and cohesive energy", "units": {"formation energy": "eV per atom", "cohesive energy": "eV per atom"}, "notes": ["The measured volume is a single paper's, mostly at room temperature, and other papers' can differ from it by 1 or 2%.", "These energies are for 0 K, without zero-point motion, and without spin–orbit coupling unless their method names it.", "The starting structure is a measured one from the Crystallography Open Database, with 24 atoms in the primitive cell.", "A method without structure_from relaxed the crystal itself. Its time sums all of its runs on this crystal, with any search of magnetic orders. A method with structure_from starts from that ground state, whose runs its time leaves out, and so does one with relaxed_again_from, which then relaxes the crystal by its own method. Runs on elements and free atoms, which many crystals share, are mostly left out too. Machines differ, so like runs' times can differ severalfold. K-points are counted before symmetry."], "calculated": {"the local density approximation": [{"method": "LDA", "program": "dft", "notes": ["Its PAW files were made for PBE, and in tests two programs' LDA formation energies typically differed by 0.01 eV per atom, and by 0.02 in oxides."], "values": {"formation energy": -3.075}, "volume_above_measured_percent": -5.3, "vCPU_hours": 0.18, "longest_run": "LDA single point with band energies (24 atoms, 45 k-points, bands at 43 k-points): 35 s on 4 vCPUs (Intel Xeon)"}], "GGAs": [{"method": "BLYP", "program": "dft", "values": {"formation energy": -2.849}, "volume_above_measured_percent": 5.3, "vCPU_hours": 0.16, "longest_run": "BLYP single point with band energies (24 atoms, 24 k-points, bands at 38 k-points): 30 s on 4 vCPUs (Intel Xeon)"}, {"method": "PBE", "program": "dft", "values": {"formation energy": -2.736}, "volume_above_measured_percent": 2.6, "vCPU_hours": 0.15, "longest_run": "PBE single point with band energies (24 atoms, 45 k-points, bands at 38 k-points): 35 s on 4 vCPUs (Intel Xeon)"}, {"method": "PBEsol", "program": "dft", "values": {"formation energy": -2.812}, "volume_above_measured_percent": -1.5, "vCPU_hours": 0.17, "longest_run": "PBEsol single point with band energies (24 atoms, 45 k-points, bands at 43 k-points): 36 s on 4 vCPUs (Intel Xeon)"}, {"method": "revPBE", "program": "dft", "values": {"formation energy": -2.598}, "volume_above_measured_percent": 5.6, "vCPU_hours": 0.17, "longest_run": "revPBE single point with band energies (24 atoms, 24 k-points, bands at 38 k-points): 33 s on 4 vCPUs (Intel Xeon)"}, {"method": "RPBE", "program": "dft", "values": {"formation energy": -2.588}, "volume_above_measured_percent": 6.7, "vCPU_hours": 0.18, "longest_run": "RPBE single point with band energies (24 atoms, 24 k-points, bands at 38 k-points): 34 s on 4 vCPUs (Intel Xeon)"}], "GGAs with dispersion forces": [{"method": "PBE+D3", "program": "dft", "values": {"formation energy": -2.805}, "volume_above_measured_percent": -0.2, "vCPU_hours": 0.14, "longest_run": "PBE+D3 single point with band energies (24 atoms, 45 k-points, bands at 38 k-points): 30 s on 4 vCPUs (Intel Xeon)"}, {"method": "revPBE+D3", "program": "dft", "values": {"formation energy": -2.73}, "volume_above_measured_percent": 0.1, "vCPU_hours": 0.16, "longest_run": "revPBE+D3 single point with band energies (24 atoms, 45 k-points, bands at 38 k-points): 30 s on 4 vCPUs (Intel Xeon)"}], "meta-GGAs": [{"method": "r²SCAN", "program": "dft", "values": {"formation energy": -2.996, "cohesive energy": 5.9}, "volume_above_measured_percent": -0.9, "vCPU_hours": 0.19, "longest_run": "r²SCAN single point (24 atoms, 45 k-points, spin-polarised): 20 s on 4 vCPUs (Intel Xeon)"}, {"method": "r²SCAN+D3", "program": "dft", "values": {"formation energy": -3.031}, "volume_above_measured_percent": -2.1, "vCPU_hours": 0.21, "longest_run": "r²SCAN+D3 single point (24 atoms, 45 k-points, spin-polarised): 24 s on 4 vCPUs (Intel Xeon)"}, {"method": "r²SCAN+D4", "program": "dft", "values": {"formation energy": -3.029}, "volume_above_measured_percent": -1.8, "vCPU_hours": 0.17, "longest_run": "r²SCAN+D4 single point (24 atoms, 45 k-points, spin-polarised): 29 s on 4 vCPUs (Intel Xeon)"}, {"method": "r²SCAN+rVV10", "program": "dft", "values": {"formation energy": -3.038, "cohesive energy": 6.01}, "volume_above_measured_percent": -2.0, "vCPU_hours": 0.18, "longest_run": "r²SCAN+rVV10 single point with band energies (24 atoms, 45 k-points, bands at 13 k-points): 21 s on 4 vCPUs (AMD EPYC)"}], "hybrid functionals": [{"method": "B3LYP", "program": "dft", "values": {"formation energy": -3.002}, "volume_above_measured_percent": 2.3, "vCPU_hours": 0.39, "longest_run": "B3LYP relaxation (24 atoms, 12 k-points, 7 steps): 31 s on 16 vCPUs (AMD EPYC)"}, {"method": "HSE06", "program": "dft", "values": {"formation energy": -2.862}, "volume_above_measured_percent": 0.1, "vCPU_hours": 0.44, "longest_run": "HSE06 relaxation (24 atoms, 12 k-points, 6 steps): 38 s on 16 vCPUs (Intel Xeon)"}, {"method": "HSE06+D3", "program": "dft", "values": {"formation energy": -2.933}, "volume_above_measured_percent": -2.9, "vCPU_hours": 0.48, "longest_run": "HSE06+D3 relaxation (24 atoms, 12 k-points, 5 steps): 35 s on 16 vCPUs (AMD EPYC)"}, {"method": "HSEsol", "program": "dft", "values": {"formation energy": -2.938}, "volume_above_measured_percent": -2.8, "vCPU_hours": 1.4, "longest_run": "HSEsol relaxation (24 atoms, 12 k-points, 8 steps): 3.9 min on 16 vCPUs (AMD EPYC)"}, {"method": "PBE0", "program": "dft", "values": {"formation energy": -2.874}, "volume_above_measured_percent": 0.0, "vCPU_hours": 0.45, "longest_run": "PBE0 relaxation (24 atoms, 12 k-points, 6 steps): 40 s on 16 vCPUs (AMD EPYC)"}, {"method": "r²SCAN0", "program": "dft", "values": {"formation energy": -3.055}, "volume_above_measured_percent": -2.0, "vCPU_hours": 0.45, "longest_run": "r²SCAN0 relaxation (24 atoms, 12 k-points, 5 steps): 25 s on 16 vCPUs (AMD EPYC)"}, {"method": "r²SCANh", "program": "dft", "values": {"formation energy": -3.021}, "volume_above_measured_percent": -1.4, "vCPU_hours": 0.44, "longest_run": "r²SCANh relaxation (24 atoms, 12 k-points, 5 steps): 36 s on 16 vCPUs (AMD EPYC)"}]}}